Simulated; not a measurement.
{"formula": "Ca2NiRhSi2", "space_group": "P-4m2", "property": "Bader charges", "method": {"name": "r²SCAN, with Bader's analysis of the density", "program": "our DFT code", "known_error": "In our tests on over 100 crystals, our DFT code's and VASP's mean charges of an element differed by 0.01 e in the median, and by about 0.3 e at most, in perchlorates, where our DFT code's match a calculation with all the electrons."}, "notes": ["A Bader charge is not an oxidation state: in a salt it's usually smaller, and in an alloy it also counts how the atoms share the space.", "Our own script averages the atoms' charges, and gives any maximum of the density on a bond between two like atoms of a non-metal or metalloid to those atoms.", "Electrons between the atoms, as in an electride, count as an atom's unless the density has a maximum there."], "caution": "The crystal's structure or ground state is in some doubt; see the notes after the results.", "values": {"mean_charges_e": {"Ca": 1.32, "Ni": -0.4, "Rh": -1.23, "Si": -0.51}, "mean_basin_volumes_Å3": {"Ca": 14.9, "Ni": 14.5, "Rh": 20.4, "Si": 24.7}}, "structure": {"cell": {"a": 4.08, "c": 6.843}, "sites": [["Ca", "2g", 0, 0.5, 0.3287], ["Ni", "1a", 0, 0, 0], ["Rh", "1b", 0.5, 0.5, 0], ["Si", "2g", 0, 0.5, 0.8186]], "relaxed_in": "r²SCAN", "starting_structure": "a calculated one from the Open Quantum Materials Database"}, "ground_state": {"method": "r²SCAN", "program": "our DFT code", "energy_above_hull_meV_per_atom": 55, "magnetic_order": "ferromagnetic", "kind_of_order_is_decided_in_this_method": false}, "notes_on_the_results": {"notes": ["The remaining notes are on the crystal's structure and ground state.", "The magnetic order is undecided, since the lowest states are too close to rank with confidence. DFT often gives a metal weak moments that the real one lacks, so this one's may not be real."]}, "run_times": {"this_property": ["Our DFT code, r²SCAN single point with Bader charges (6 atoms, 784 k-points, spin-polarised): 90 s on 4 vCPUs (AMD EPYC)."]}}